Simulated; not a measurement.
{"formula": "SbI3", "space_group": "R-3", "property": "the gap and the moments in a hybrid functional", "method": {"name": "a hybrid functional, starting from the crystal as relaxed in r²SCAN+rVV10", "program": "dft", "settings": {"hybrid": "PBE0"}, "run_in": "PBE0", "as_run": ["The DFT code calculated the crystal as relaxed in r²SCAN+rVV10, with no atom moved, in PBE0, which has 25% exact exchange at every range, with the rest of exchange and correlation from PBE."], "in_general": "Bands and any moments are made self-consistent in the hybrid from the ground state's magnetic order, with atoms held and without spin–orbit coupling. The less a crystal screens, the more exact exchange it needs. In our tests against 125 nonmagnetic solids' measured gaps, HSE06 was mostly nearer where PBE0 gave under 5 eV, which averaged 0.5 too wide. PBE0 was nearer above. Beyond 6.5 eV both fell short. The DFT code gives the levels and the moments, and our own scripts find the band edges among them.", "caveats": ["Spin–orbit coupling, which is left out, may narrow this gap. In our tests on 207 iodides, pooled over methods from PBE and r²SCAN to hybrids and G₀W₀, it took 0.2 eV off the gap in the median, and up to 0.5."]}, "notes": ["The DFT code calculated the crystal as relaxed in r²SCAN+rVV10, with no atom moved, in PBE0, which has 25% exact exchange at every range, with the rest of exchange and correlation from PBE."], "structure": {"cell": {"a": 7.423, "c": 20.701}, "sites": [["Sb", "6c", 0, 0, 0.1683], ["I", "18f", 0.0057, 0.3366, 0.919]], "relaxed_in": "r²SCAN+rVV10", "starting_structure": "a measured one from the Crystallography Open Database"}, "values": {"band_gap_by_PBE0_in_eV": 3.25}, "notes_on_the_results": {"notes": ["Band gap (PBE0): 3.25 eV, direct, at a point near k = (0, 0, 1.2). The conduction bands are as low at a point near k = (0.16, 0.15, 0.24), to within 0.01 eV. Spin–orbit coupling, which is left out, may narrow this gap. In our tests on 207 iodides, pooled over methods from PBE and r²SCAN to hybrids and G₀W₀, it took 0.2 eV off the gap in the median, and up to 0.5. r²SCAN+rVV10's own gap is 2.25 eV, from a point near k = (0, 0.05, 1.12) to a point near k = (0.16, 0.15, 0.24), and its least direct gap is 2.27 eV. Here k is in the reciprocal axes of the conventional cell."]}, "run_times": {"this_calculation": ["PBE0 single point with band energies (8 atoms, 3×3×3 k-mesh, bands at 8 k-points): 54 s on 16 vCPUs (AMD EPYC)."]}}